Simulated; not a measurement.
{"formula": "C7H9NO2", "space_group": "P-1", "property": "Bader charges", "method": {"name": "r²SCAN+rVV10, with Bader's analysis of the density", "program": "our DFT code", "known_error": "In our tests on over 100 crystals, our DFT code's and VASP's mean charges of an element differed by 0.01 e in the median, and by about 0.3 e at most, in perchlorates, where our DFT code's match a calculation with all the electrons."}, "notes": ["Sites are numbered by element in the order of the structure's list, and are given only where an element's atoms differ by 0.05 e or more.", "A Bader charge is not an oxidation state: in a salt it's usually smaller, and in an alloy it also counts how the atoms share the space.", "Our own script averages the atoms' charges, and gives any maximum of the density on a bond between two like atoms of a non-metal or metalloid to those atoms.", "The remaining notes are on the crystal's structure and ground state.", "In a crystal of molecules, the gap in r²SCAN+rVV10 was typically 35 to 45% narrower than by G₀W₀ in our tests."], "values": {"mean_charges_e": {"C": 0.29, "H": 0.19, "O": -1.19, "N": -1.34}, "charges_of_unlike_sites_e": {"C1": 0.51, "C2": 0.55, "C3": -0.03, "C4": 0.56, "C5": -0.05, "C6": -0.05, "C7": 0.54, "H1": 0.03, "H2": 0.05, "H3": 0.62, "H4": 0.62, "H5": 0.09, "H6": 0.1, "H7": 0.1, "H8": 0.03, "H9": 0.05}, "mean_basin_volumes_Å3": {"C": 9.0, "H": 4.9, "O": 16.1, "N": 14.0}}, "structure": {"cell": {"a": 6.735, "b": 6.958, "c": 7.304, "alpha": 79.25, "beta": 79.58, "gamma": 67.28}, "sites": [["C", "2i", 0.0086, 0.4115, 0.2722], ["C", "2i", 0.2505, 0.3175, 0.2279], ["C", "2i", 0.3114, 0.8389, 0.8711], ["C", "2i", 0.3854, 0.7856, 0.2094], ["C", "2i", 0.3864, 0.2564, 0.3676], ["C", "2i", 0.3905, 0.8238, 0.6831], ["C", "2i", 0.4574, 0.7741, 1.0026], ["H", "2i", 0.0378, 0.6238, 0.5774], ["H", "2i", 0.0665, 0.6574, 0.8048], ["H", "2i", 0.0909, 0.7807, 0.24], ["H", "2i", 0.1601, 0.3342, 0.8839], ["H", "2i", 0.1389, 0.9011, 0.9152], ["H", "2i", 0.2784, 0.8744, 0.5785], ["H", "2i", 0.3155, 0.2709, 0.5125], ["H", "2i", 0.4547, 0.6266, 0.2846], ["H", "2i", 0.4583, 0.8819, 0.2549], ["O", "2i", 0.0672, 0.3662, 0.7808], ["O", "2i", 0.16, 0.876, 0.2574], ["N", "2i", 0.3278, 0.3014, 0.0467]], "relaxed_in": "r²SCAN+rVV10", "starting_structure": "a measured one from the Crystallography Open Database"}, "ground_state": {"method": "r²SCAN+rVV10", "program": "our DFT code", "energy_above_hull_meV_per_atom": 190, "magnetic_order": "none"}, "notes_on_the_results": {"notes": ["The remaining notes are on the crystal's structure and ground state.", "Its volume ends 8% smaller than in the measured structure from which it began. The calculation leaves out thermal and zero-point expansion."]}, "run_times": {"this_property": ["Our DFT code, r²SCAN+rVV10 single point with Bader charges (38 atoms, 144 k-points): 21 s on 16 vCPUs (Intel Xeon)."]}}